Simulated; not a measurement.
{"formula": "InSb", "space_group": "F-43m", "property": "an insulator's gap by self-consistent GW, the same whatever the starting functional", "method": {"name": "QSGW, starting from the crystal as relaxed in r²SCAN+rVV10", "program": "VASP 6.6.1; our DFT code", "as_run": ["QSGW, by VASP on top of our DFT code's G₀W₀, on the structure that r²SCAN+rVV10 relaxed in our DFT code, without spin–orbit coupling or phonons. Starting from HSE06, the levels and orbitals are iterated in both G and the screening."], "by_quantity": ["band gap, least direct gap: QSGW"], "in_general": "Quasiparticle self-consistent GW iterates the levels and orbitals until they reproduce themselves, so it doesn't depend on the starting functional. Its screening lacks the attraction between electrons and holes and is too weak, so its gaps were 0.55 eV wider than measured ones on average over 154 crystals (Großmann and colleagues, 2025). Spin–orbit coupling and phonons, which both narrow gaps, are left out. Our DFT code calculates the first step and VASP the further cycles. Our own scripts extrapolate the first step in plane waves and k-points, add the cycles' change, corrected for their coarse mesh, and interpolate onto denser bands."}, "notes": ["QSGW, by VASP on top of our DFT code's G₀W₀, on the structure that r²SCAN+rVV10 relaxed in our DFT code, without spin–orbit coupling or phonons. Starting from HSE06, the levels and orbitals are iterated in both G and the screening.", "Spin–orbit coupling on In and Sb can narrow the gap by tenths of an eV or more where their p or d states form a band edge, above all a degenerate one."], "structure": {"cell": {"a": 6.522}, "sites": [["In", "4a", 0, 0, 0], ["Sb", "4c", 0.25, 0.25, 0.25]], "relaxed_in": "r²SCAN+rVV10", "starting_structure": "a measured one from the Crystallography Open Database"}, "values": {"band_gap_by_QSGW_in_eV": 0.37, "least_direct_gap_by_QSGW_in_eV": 0.37}, "notes_on_the_results": {"notes": ["Band gap by QSGW: 0.37 eV, direct, at Γ.", "Between the two edge states HSE06 gives a gap of 0.38 eV, one step of GW from it gives 0.36 and QSGW gives 0.37.", "Convergence: the first step is our DFT code's, extrapolated in its k-mesh and basis. What the cycles add to it is VASP's, on 27 k-points with the screening cut off at 100 eV. A cutoff of 180 eV with more empty bands iterated, on a coarser mesh, changes that by −0.03 eV, which is included. The numerical error is about ±0.08 eV, its largest part from the first step's extrapolations."], "on_the_method": {"caveats": ["The numerical error is about ±0.08 eV, its largest part from the first step's extrapolations."], "uncertainty_of_the_calculation": {"band gap": "0.08 eV"}}}, "run_times": {"this_calculation": ["Our DFT code, G₀W₀@HSE06 quasiparticle energies with their ground state, 3 runs (2 atoms, 171 bands, 100 eV screening cutoff): from 11 s (2×2×2 k-mesh) to 85 s (5×5×5 k-mesh) on 4 vCPUs (Intel Xeon), summing to 2.2 min.", "Our DFT code, G₀W₀@HSE06 quasiparticle energies with their ground state, 3 runs (2 atoms, 2×2×2 k-mesh): from 47 s (681 bands, 260 eV screening cutoff) to 11 min (2,335 bands, 600 eV screening cutoff) on 16 vCPUs (Intel Xeon), summing to 14 min.", "Our DFT code, r²SCAN+rVV10 single point with band energies, 2 runs (2 atoms, 7×7×7 k-mesh): 4 s (bands at 9 k-points) and 4 s (bands at 3 k-points) on 4 vCPUs (Intel Xeon)."]}}